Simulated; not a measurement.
{"formula": "SrMgP2O7", "space_group": "P2_1/c", "property": "band gap under pressure", "method": {"name": "r²SCAN, from cells of slightly less and more volume with the shape and atoms relaxed, at 0 K", "program": "dft", "known_error": "In our tests of r²SCAN on nine mostly stiff crystals without moments, the gap's dE/d ln V was on average 1.0 eV from the measured one and its dE/dP 7 meV per GPa, though a soft crystal's error per GPa can be many times that."}, "notes": ["The remaining notes are on the crystal's structure and ground state.", "The gap in r²SCAN is typically 20 to 30% too narrow, by our tests."], "values": {"gap_slope_with_pressure_meV_per_GPa": 65.0, "gap_slope_with_log_volume_eV": -4.32, "least_direct_gap_slope_with_log_volume_eV": -4.32, "hydrostatic_bulk_modulus_GPa": 66.6}, "structure": {"cell": {"a": 5.312, "b": 8.291, "c": 13.748, "beta": 112.15}, "sites": [["Sr", "4e", 0.0077, 0.1609, 0.2213], ["Mg", "4e", 0.2854, 0.6493, 0.6089], ["P", "4e", 0.3355, 0.2, 0.02], ["P", "4e", 0.4218, 0.0352, 0.6672], ["O", "4e", 0.1081, 0.1892, 0.9123], ["O", "4e", 0.203, 0.0635, 0.7109], ["O", "4e", 0.2748, 0.0966, 0.1007], ["O", "4e", 0.312, 0.6165, 0.7642], ["O", "4e", 0.3239, 0.1143, 0.5526], ["O", "4e", 0.3797, 0.668, 0.4773], ["O", "4e", 0.4734, 0.6409, 0.1534]], "relaxed_in": "r²SCAN", "starting_structure": "a measured one from the Crystallography Open Database"}, "ground_state": {"method": "r²SCAN", "program": "dft", "energy_above_hull_meV_per_atom": 0, "band_gap_eV": 6.26, "magnetic_order": "none"}, "notes_on_the_results": {"notes": ["With 2% less and more volume (steps of 0.02 in ln V), and the shape and atoms relaxed, the pressure changes by +1.38 and −1.28 GPa, which is a bulk modulus of 66.6 GPa. Each 1% of volume changes a by 0.31%, b by 0.26% and c by 0.34%, and the angles too.", "The r²SCAN gap changes by +87 meV when squeezed and by −86 meV when stretched, so dE/d ln V is −4.32 eV and dE/dP is 65.0 meV per GPa.", "The gap stays direct, so the least direct gap has nearly the same slope."]}, "run_times": {"this_property": ["r²SCAN relaxation in a fixed cell, 9 runs (44 atoms, 72 k-points): from 27 s (2 steps) to 96 s (7 steps) on 16 vCPUs (AMD EPYC), summing to 9.4 min.", "r²SCAN single point with band energies, 3 runs (44 atoms, 24 k-points, bands at 32 k-points): 20 to 25 s each on 16 vCPUs (AMD EPYC), summing to 67 s.", "Together these used 2.8 vCPU-hours."]}}